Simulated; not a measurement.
{"material": "amorphous Hf₈₅Sc₁₅ oxynitride with 50% N", "nominal_atomic_percent": {"Hf": 33.46, "N": 30.31, "O": 30.31, "Sc": 5.91}, "how_its_cells_were_made": "The learned potential PET-MAD-S 1.6 cooled 6 melts of about 100 atoms (starting temperature 4200 to 4500 K) at 98 to 890 K/ps, with its pressure corrected to DFT's, to 45% of their starting temperature, and then to 300 K in a few ps. VASP, in r²SCAN+rVV10 without spin, then relaxed each glass's atoms and volume at 0 K. Springs kept the hot anions from pairing. So fast a quench leaves more disorder than a real glass has, and the composition may really crystallise or unmix.", "cell": "Number 6 of 6. One cell's values scatter about the glass's.", "atoms_in_the_cell": {"Hf": 35, "N": 31, "O": 31, "Sc": 5}, "structure": {"method": "A learned potential's quench, last relaxed in r²SCAN+rVV10 by our DFT code.", "cubic_cell_side_angstrom": 10.92, "positions_angstrom": {"Hf": [[2.83, 10.53, 4.51], [10.42, 0.52, 3.64], [5.11, 1.59, 10.23], [6.36, 8.27, 10.77], [8.49, 0.23, 0.84], [10.66, 8.24, 5.88], [8.09, 10.69, 6.1], [2.07, 5.42, 3.13], [7.46, 4.66, 6.82], [3.6, 9.76, 10.42], [5.38, 10.31, 2.41], [8.28, 8.77, 2.87], [7.76, 2.57, 3.88], [5.2, 7.0, 7.88], [5.39, 4.55, 9.6], [2.55, 2.63, 4.58], [10.38, 3.43, 2.16], [8.02, 1.84, 8.78], [3.0, 4.71, 7.02], [5.52, 5.1, 4.42], [7.38, 7.82, 5.67], [2.18, 1.2, 1.57], [2.67, 4.14, 0.24], [3.44, 7.92, 5.57], [8.83, 7.46, 8.54], [0.81, 9.08, 1.86], [10.57, 4.22, 8.77], [7.13, 5.43, 1.42], [4.94, 2.58, 2.28], [5.35, 2.48, 6.84], [9.52, 5.93, 3.84], [2.58, 1.78, 8.32], [0.02, 3.95, 5.77], [5.0, 10.12, 7.53], [1.85, 6.72, 8.97]], "N": [[4.63, 8.82, 0.99], [9.31, 7.87, 4.42], [0.12, 5.45, 2.46], [1.39, 10.71, 3.03], [9.37, 4.13, 7.16], [3.48, 1.78, 6.18], [4.32, 0.69, 0.96], [2.16, 2.21, 10.44], [7.12, 9.69, 1.39], [0.92, 2.8, 7.51], [9.81, 9.92, 2.29], [6.48, 0.66, 7.18], [4.92, 3.48, 0.33], [5.39, 8.25, 6.36], [4.13, 9.27, 3.74], [6.73, 3.39, 8.42], [2.03, 4.5, 5.18], [6.35, 6.18, 10.63], [6.57, 3.29, 5.39], [4.03, 0.3, 9.0], [3.08, 6.86, 7.29], [7.24, 6.55, 7.62], [0.57, 2.01, 4.79], [4.03, 3.23, 8.48], [7.1, 1.1, 10.4], [5.04, 5.05, 6.59], [8.7, 8.8, 6.89], [5.17, 8.73, 9.15], [7.18, 9.56, 4.46], [2.03, 3.34, 2.17], [9.46, 3.82, 4.02]], "O": [[3.31, 5.63, 1.55], [0.04, 7.94, 8.11], [6.26, 1.27, 2.94], [6.56, 3.89, 2.68], [9.23, 0.79, 7.54], [3.57, 5.62, 9.56], [7.49, 5.83, 4.92], [1.93, 7.58, 2.55], [1.03, 5.18, 10.44], [1.68, 10.31, 0.38], [8.9, 1.7, 2.29], [5.92, 6.44, 2.76], [8.98, 4.4, 1.07], [3.34, 9.93, 6.41], [4.19, 3.77, 3.71], [2.26, 8.58, 9.51], [3.54, 1.23, 3.31], [3.77, 6.41, 4.24], [10.74, 6.06, 5.42], [9.88, 10.73, 10.38], [8.18, 8.56, 9.95], [0.08, 8.01, 0.21], [8.54, 6.82, 1.96], [1.59, 8.67, 5.14], [0.15, 1.6, 1.33], [9.6, 5.87, 9.57], [0.99, 0.21, 8.52], [1.06, 5.32, 7.75], [9.69, 2.64, 9.74], [8.73, 1.14, 4.83], [10.47, 10.33, 5.44]], "Sc": [[4.06, 7.44, 2.37], [0.36, 9.41, 9.58], [0.23, 1.36, 10.2], [10.27, 6.17, 0.57], [0.11, 0.94, 6.78]]}}, "density": {"method": "The volume that VASP's r²SCAN+rVV10 gave after the learned potential's quench.", "known_error": "It was 4% from the measured density (root mean square) in 45 oxide glasses and dense films.", "g_per_cm3": 9.44}, "thermal_conductivity": {"method": "Calculated by the harmonic theory of Allen and Feldman, in r²SCAN+rVV10 without spin, by our plane-wave PAW DFT code. That relaxed the cell's atoms again at its volume, to 0.003 eV/Å, and found its force constants by perturbation theory, at 500 eV and Γ. They were interpolated to 4×4×4 wavevectors, with the long-ranged forces of the Born charges. A mode's diffusivity sums its couplings to the others by the heat flux, and we gave that sum's delta function a Gaussian's standard deviation of 1.1 meV, which is four spacings of the lower half of the modes. The modes have Bose–Einstein statistics, and the structure is frozen at every temperature. Anharmonicity, the long free paths of sound waves, any electrons' heat and a film's interfaces are left out.", "known_error": "It usually reads low, and it failed its check on films. For about 55 bulk oxide glasses at room temperature, it gave a median 0.8 of the measured value, and 0.65 to 1.1 for eight in ten. About a quarter of those were measured as diffusivities, which we multiplied by our own heat capacities. For 19 oxide and nitride films the median was 0.8 too, but that range was 0.5 to 1.6, and it predicted the changes between one laboratory's films no better than assuming none. In–Zn and In–Ga–Zn oxides read 0.45 to 0.75, and no oxide of Hf or Zr could be checked. Other temperatures are nearly unchecked, and the cold values can be much lower still, as Si₃N₄'s was at 100 K.", "at_300_k_w_per_m_k": 0.84, "along_x_y_and_z_at_300_k_w_per_m_k": [0.835, 0.891, 0.794], "by_temperature_w_per_m_k": {"100 K": 0.418, "150 K": 0.571, "200 K": 0.689, "250 K": 0.777, "300 K": 0.84, "400 K": 0.919, "500 K": 0.964, "600 K": 0.991}}, "dielectric_response": {"method": "Perturbation theory in r²SCAN+rVV10 by our DFT code, on a shifted 2×2×2 mesh, with the ions' part from the harmonic modes at Γ. One soft mode can dominate that part in a cell.", "known_error": "These weren't themselves checked against measurements. In 356 oxide cells both constants were a median 2% above those of a method in VASP, whose static constant erred by about 25% against measured oxides. That one was 1.6 to 1.8 times too high for five of nine films with much La or Zr, and only 0.4 to 0.6 of the four highest measured constants, those of Nb₂O₅, SrTa₂O₆, LaLuO₃ and a bismuth borate.", "electronic_dielectric_constant": 6.12, "static_dielectric_constant": 26.8, "mean_born_charges_e": {"Hf": 4.86, "N": -3.4, "O": -2.75, "Sc": 4.08}}, "notes_on_the_results": {"remarks": ["4 of the 6 melts showed Bragg peaks at first, and ended amorphous only when cooled again, faster."]}, "run_times": ["r²SCAN+rVV10 relaxation, perturbation theory with a field and Allen–Feldman sums in our DFT code (102 atoms): 1,006 s on 16 vCPUs (AMD EPYC)."]}